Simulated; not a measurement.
{"formula": "PbBeF4", "space_group": "Pnma", "property": "band gap under pressure", "method": {"name": "r²SCAN+rVV10, from cells of slightly less and more volume with the shape and atoms relaxed, at 0 K", "program": "dft", "known_error": "In our tests of r²SCAN on nine mostly stiff crystals without moments, the gap's dE/d ln V was on average 1.0 eV from the measured one and its dE/dP 7 meV per GPa, though a soft crystal's error per GPa can be many times that."}, "notes": ["Its molecules, chains or layers are only weakly bound to one another, so the modulus, and any slope per GPa, is rough.", "The slopes leave out spin–orbit coupling, which can change them.", "The remaining notes are on the crystal's structure and ground state.", "Without spin–orbit coupling, the gap in r²SCAN+rVV10 of a halide of Tl or Pb is typically about 10% too narrow.", "With spin–orbit coupling a gap in r²SCAN+rVV10 is usually too narrow, so it needn't be nearer the real one than the gap without."], "caution": "Some of these results are doubtful; see the notes after them.", "values": {"gap_slope_with_pressure_meV_per_GPa": -33.6, "gap_slope_with_log_volume_eV": 0.75, "least_direct_gap_slope_with_log_volume_eV": 0.75, "hydrostatic_bulk_modulus_GPa": 22.3}, "structure": {"cell": {"a": 8.736, "b": 5.334, "c": 6.996}, "sites": [["Pb", "4c", 0.2428, 0.25, 0.2512], ["Be", "4c", 0.0584, 0.25, 0.764], ["F", "4c", 0.1328, 0.25, 0.5622], ["F", "4c", 0.2003, 0.25, 0.9021], ["F", "8d", -0.0329, 0.0091, 0.7954]], "relaxed_in": "r²SCAN+rVV10", "starting_structure": "a calculated one from the Materials Project"}, "ground_state": {"method": "r²SCAN+rVV10", "program": "dft", "energy_above_hull_meV_per_atom": 58, "band_gap_eV": 5.79, "band_gap_with_spin_orbit_eV": 5.35, "magnetic_order": "none"}, "notes_on_the_results": {"notes": ["With 2% less and more volume (steps of 0.02 in ln V), and the shape and atoms relaxed, the pressure changes by +0.47 and −0.43 GPa, which is a bulk modulus of 22.3 GPa. Each 1% of volume changes a by 0.57%, b by −0.05% and c by 0.48%.", "The r²SCAN+rVV10 gap changes by −16 meV when squeezed and by +14 meV when stretched, so dE/d ln V is 0.75 eV and dE/dP is −33.6 meV per GPa.", "The gap stays direct, so the least direct gap has nearly the same slope.", "A small strain leads to a lower energy, so the structure may be unstable, and these results are for it with its symmetry kept.", "A slope of under 1 eV in the volume is within the method's error, so even its sign is unsure.", "The remaining notes are on the crystal's structure and ground state.", "The crystal's relaxation moved far from the starting structure.", "The crystal lies 58 meV per atom above another structure of this formula, one built by analogy with a form of SrBeF₄, in space group P2_1/c."]}, "run_times": {"this_property": ["r²SCAN+rVV10 relaxation in a fixed cell, 6 runs (24 atoms, 120 k-points): from 9 s (1 step) to 23 s (5 steps) on 16 vCPUs (AMD EPYC), summing to 1.8 min.", "r²SCAN+rVV10 single point with band energies, 3 runs (24 atoms, 36 k-points): from 9 s (bands at 45 k-points) to 12 s (bands at 48 k-points) on 16 vCPUs (AMD EPYC), summing to 31 s.", "Together these used 38 vCPU-minutes."]}}